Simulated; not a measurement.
{"formula": "ErPdBi", "space_group": "F-43m", "property": "the elastic constants, and the bulk, shear and Young's moduli", "method": {"name": "small strains, starting from the crystal as relaxed in r²SCAN", "program": "VASP 6.6.1", "run_in": "r²SCAN", "as_run": ["VASP strained the relaxed crystal, in r²SCAN."], "in_general": "The cell is strained slightly along each independent direction, its atoms are relaxed, and the elastic constants are read from the stresses, in the ground state's own method and magnetic order. The moduli are Hill's means for a dense polycrystal at 0 K. They say how a perfect crystal gives at first, and nothing of when it yields or breaks. Our DFT code, VASP or ABINIT gives the forces and stresses, and our own scripts fit the constants to them. Outside our DFT code they also relax the atoms, and they correct VASP's stress for its cutoff.", "caveats": ["Our PAW files hold the 4f electrons of Er in the core, as those of a trivalent ion, so its 4f moments and levels are left out unless a method treats that shell by name."]}, "notes": ["VASP strained the relaxed crystal, in r²SCAN."], "values": {"bulk_modulus_in_GPa": 91, "shear_modulus_in_GPa": 43, "Young's_modulus_in_GPa": 111}, "structure": {"cell": {"a": 6.637}, "sites": [["Er", "4a", 0, 0, 0], ["Pd", "4c", 0.25, 0.25, 0.25], ["Bi", "4b", 0.5, 0.5, 0.5]], "relaxed_in": "r²SCAN", "starting_structure": "a calculated one from the Materials Project"}, "notes_on_the_results": {"notes": ["Elastic constants in GPa (atoms relaxed under strains of about 2%): C₁₁ = 143, C₁₂ = 65.0, C₄₄ = 45.5.", "A polycrystal, by Hill's mean: bulk modulus 90.9 GPa, shear modulus 42.7 GPa, Young's modulus 111 GPa, Poisson's ratio 0.30."]}, "run_times": {"this_calculation": ["The learned potential PET-OMat, finite-difference Hessian to precondition DFT's relaxation, 2 runs (3 atoms): 13 s each on 4 vCPUs (AMD EPYC).", "VASP, r²SCAN relaxation in a fixed cell for the elastic constants, 2 runs (3 atoms, 16×16×16 k-mesh, 2 steps): 8.7 to 9.2 min each on 16 vCPUs (AMD EPYC).", "Together these used 4.8 vCPU-hours."]}}